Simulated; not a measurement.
{"formula": "RaYbF5", "space_group": "C2/c", "property": "Bader charges", "method": {"name": "r²SCAN, with Bader's analysis of the density", "program": "our DFT code", "known_error": "In our tests on over 100 crystals, our DFT code's and VASP's mean charges of an element differed by 0.01 e in the median, and by about 0.3 e at most, in perchlorates, where our DFT code's match a calculation with all the electrons."}, "notes": ["A Bader charge is not an oxidation state: in a salt it's usually smaller, and in an alloy it also counts how the atoms share the space.", "Our own script averages the atoms' charges, and gives any maximum of the density on a bond between two like atoms of a non-metal or metalloid to those atoms.", "The values leave out spin–orbit coupling.", "The remaining notes are on the crystal's structure and ground state.", "One compound that might be among its lowest competing phases, Ra₄Yb₃F₁₇ (structure by analogy, space group P1, with 48 atoms in its primitive cell), went uncalculated, so the energy above the hull may be too low.", "Nearly all the compounds of Ra from which the hull is built are copies of like elements' compounds, so a missing competing phase is likelier than usual.", "r²SCAN binds trivalent Yb too weakly, by about 0.6 eV for each Yb atom beyond its usual error, and divalent YbCl₂ by 0.4, in our tests against measurement. It also puts Yb's filled 4f levels too high, which narrows the gap of a compound of divalent Yb or closes it.", "Beside the open 4f shell of trivalent Ce, Eu or Yb, the gap in r²SCAN usually opens at the 4f levels, and was 4 to 8 times too narrow in our tests on five oxides.", "With spin–orbit coupling a gap in r²SCAN is usually too narrow, so it needn't be nearer the real one than the gap without.", "r²SCAN can choose the wrong magnetic order, or give one to a crystal that really has none."], "caution": "The crystal's structure or ground state is in some doubt; see the notes after the results.", "values": {"mean_charges_e": {"Ra": 1.78, "Yb": 2.35, "F": -0.83}, "mean_basin_volumes_Å3": {"Ra": 26.4, "Yb": 11.6, "F": 14.0}}, "structure": {"cell": {"a": 4.476, "b": 16.304, "c": 5.915, "beta": 92.33}, "sites": [["Ra", "4e", 0, 0.1701, 0.25], ["Yb", "4e", 0, 0.4284, 0.25], ["F", "4e", 0, 0.8876, 0.25], ["F", "8f", 0.0141, 0.3205, 0.0196], ["F", "8f", 0.2206, 0.4677, 0.5883]], "relaxed_in": "r²SCAN", "starting_structure": "a guess, made by putting other elements into another crystal's structure, with its cell estimated from like compounds, by learned potentials and a fit to DFT's volumes"}, "ground_state": {"method": "r²SCAN", "program": "our DFT code", "energy_above_hull_meV_per_atom": 10, "magnetic_order": "ferromagnetic", "kind_of_order_is_decided_in_this_method": false}, "notes_on_the_results": {"notes": ["The remaining notes are on the crystal's structure and ground state.", "The magnetic order is undecided, since the lowest states are too close to rank with confidence.", "The magnetic order is in doubt, since the runs that ranked the orders may have filled the orbitals differently."]}, "run_times": {"this_property": ["Our DFT code, r²SCAN single point with Bader charges (14 atoms, 200 k-points, spin-polarised): 88 s on 16 vCPUs (Intel Xeon)."]}}